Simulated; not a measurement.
{"formula": "Ca2Cu3P4", "space_group": "Ibam", "property": "plasma frequency and Fermi velocity", "method": {"name": "r²SCAN", "program": "The DFT code and BoltzTraP2 26.3.1", "known_error": "In our tests on 28 metals, its plasma frequencies missed the measured ones by 13% in the median and were mostly too high, most of all in the magnets Fe and FeSn, at 1.7 and 2.6 times the measured."}, "notes": ["BoltzTraP2 interpolated the bands from 832 irreducible k-points. The sums over the Fermi surface are at 300 K, without spin–orbit coupling. The plasma frequency is Drude's, unscreened. All electrons are taken to have one mean free path λ, which isn't calculated. Correlations that make electrons heavier are left out."], "values": {"plasma_frequency_eV": 3.3, "rms_fermi_velocity_1e5_m_per_s": 5.9, "resistivity_times_mean_free_path_1e-16_ohm_m2": 28.1, "lowest_plasma_frequency_eV": 3.03, "highest_plasma_frequency_eV": 3.74, "resistivity_times_mean_free_path_along_best_axis_1e-16_ohm_m2": 23.0, "resistivity_times_mean_free_path_along_worst_axis_1e-16_ohm_m2": 32.7}, "structure": {"cell": {"a": 5.621, "b": 11.235, "c": 9.511}, "sites": [["Ca", "8j", 0.239, 0.3784, 0], ["Cu", "4a", 0, 0, 0.25], ["Cu", "8g", 0, 0.2504, 0.25], ["P", "16k", 0.2505, 0.3754, 0.3821]], "relaxed_in": "r²SCAN", "starting_structure": "a calculated one from the Open Quantum Materials Database"}, "ground_state": {"method": "r²SCAN", "program": "dft", "energy_above_hull_meV_per_atom": 0, "magnetic_order": "none"}, "notes_on_the_results": {"notes": ["The plasma frequency is 3.74 eV along c, 3.09 along a and 3.03 along b, with a root mean square of 3.30. On their own k-mesh, these sums have 0.20 states per eV and atom at the Fermi level.", "The resistivity times λ is 23.0 × 10⁻¹⁶ Ω m² along c, 30.5 along a and 32.7 along b, with a harmonic mean of 28.1."]}, "run_times": {"this_property": ["r²SCAN single point with band energies, 7 runs (18 atoms, 144 k-points): from 13 s (bands at 54 k-points) to 48 s (bands at 832 k-points) on 16 vCPUs (AMD EPYC), summing to 3.9 min.", "BoltzTraP2, band interpolation and Boltzmann transport, 4 runs (18 atoms): from 4 s (4 bands, 54 irreducible k-points) to 9 s (5 bands, 832 irreducible k-points) on 4 vCPUs (AMD EPYC), summing to 23 s.", "Together these used 63 vCPU-minutes."]}}